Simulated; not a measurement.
{"step": "MoO2Br2* → MoO2Br* + Br*", "covered_by": "O*, 12 in the cell, or 10.8 a nm²", "face": "Mo(321)", "about": "Part of a network of reactions for the thermal atomic layer deposition of Mo on itself. The slab was cut from the crystal at rev-vdW-DF2's lattice (a = 3.149 Å), and is 8.2 Å thick, with its lowest 45% of atoms held. It has narrow (110) terraces, between close-packed steps. In rev-vdW-DF2's tests of this slab with Cl, CO and an adatom, a finer k-mesh than the energies' moved an energy of adsorption by up to 0.02 eV (0.9%), a wider cell (where the site was the same) by 0.010 eV (0.5%), and more held layers by 0.007 eV (0.4%), where the percentages are of those energies' mean size.", "method": "Plane-wave PAW DFT in our DFT code. rev-vdW-DF2 made the structures and vibrations, from starts that learned potentials proposed, and r²SCAN+rVV10, optB88-vdW and RPBE are single points on those structures. optB88-vdW is close kin to rev-vdW-DF2, so their agreement shows little. RPBE has no dispersion, so it binds large fragments too weakly, to the slab and to each other. A star marks what is adsorbed. Energies are electronic, with no zero-point energy unless they say so. PET-MAD ran with D3 dispersion. The slab is Mo66, with its lowest 30 atoms held, in a cell of 1.11 nm² by 25 Å, with a dipole correction. Its k-mesh is 2×2 shifted for structures and 3×3 for energies, which are extrapolated from a Gaussian smearing of 0.2 eV. Each energy had a search for lower electronic states. rev-vdW-DF2's also tested for a magnet, and the other methods have spin only where it found one. In a bond or a structure the slab's atoms are marked (s) and the layer's (l), and z is from the slab's highest atom under the layer alone. Atoms count as bonded within 1.22 times the sum of their covalent radii plus 0.1 Å, and hollows of different stacking aren't told apart. Wavenumbers are with the slab held still, so by the reduced mass the stretch of a bond to one of its atoms is too low, by up to about half where that atom is much the lighter. The layer is held still too, so the stretch of a heavy atom's bond to one of its light atoms can be several times too low. The layer's copies are spectators, and whatever the equation names is added to them. Every structure has that same count, which stay whole on the slab but are arranged anew, and its energy is taken against the layer alone, as its own search arranged it, which needn't be the lowest way. What is added can squeeze the spectators into the rest of a small cell, which can cost more than on a wide face at this coverage. Only a metal atom that is added, bare or in a complex, may bond to spectators, and not if one of its ligands is their like. Any other bond to one counts as another species, and so as another step. Whether such a layer would form, or last at a process's temperature, isn't tested here. Each reactant and product is at its lowest found, in a cell of its own with the whole layer. But MoO2Br2* was sought by landing the free molecule, so a lower form may lie behind a barrier. A path may pass through such a form, and the values still count from the given one.", "the_layer_alone_in_rev-vdW-DF2": {"copies_by_their_bonds": {"O to 3 Mo": 12}}, "search": "The learned potential PET-MAD began 18 scans and 40 guesses with the bonds half made, tried tops in 64 further arrangements of the spectators, and refined the lowest. DFT tried 1 of its lowest paths, and a lower one may exist. Moves between sites, of the spectators too, are taken to be faster than the step.", "known_errors": ["Against 15 barriers of small molecules on Ru, Rh, Ir and NiAl, derived from measurements (three are those of functionals that match molecular beams, one of them RPBE), the mean absolute error was 0.41 eV (46% of the mean size) in rev-vdW-DF2, 0.50 (55%) in r²SCAN+rVV10, 0.35 (39%) in optB88-vdW and 0.16 (18%) in RPBE. On average rev-vdW-DF2 put the 7 from the gas 0.56 eV (77%) too low, the 5 splittings on the surface 0.29 eV (31%) too low and the 3 recombinations 0.28 eV (22%) too high. In rev-vdW-DF2, 29 differences between them of over 0.2 eV (0.87 on average) were 58% off, and 86% had the right sign. So rev-vdW-DF2 missed our pass mark (0.2 eV and 25%, with differences under 50% off and 85% right in sign). RPBE met it. Trends between faces are barely tested. No measured case had a halogen, a precursor or a large ligand, or was on Mo or a silicide.", "In all 26 whole reactions that were checked against tabulated enthalpies (of metal halides, carbonyls and RuO₄), all four methods put the way from the gaseous precursor to the film too far uphill, by a mean 1.6 to 1.9 eV a molecule (47% to 57% of the mean size). Their spread doesn't show this error, and how it's shared among the steps is unknown.", "That check is of clean faces. Among spectators only two values were checked, water's binding among O on Ru and CO's barrier to burning among O on Rh (with 0.44 of a layer, against the measured 0.5), and the mean absolute error was 0.18 eV (20% of the mean size) in rev-vdW-DF2, 0.33 (37%) in r²SCAN+rVV10, 0.18 (21%) in optB88-vdW and 0.27 (30%) in RPBE. These are too few for a pass.", "A lower arrangement may exist. A fragment that is no step's reactant has seldom had such a start.", "Of 161 random states and tops on covered faces, a search twice as long from another seed found one lower by over 0.1 eV for 29 (18%), by 1.12 eV at most, and only a higher one for 25. It found one for 1 of the 2 that had none.", "In 14 random cases with no spin in the narrower cells, VASP's r²SCAN+rVV10 gave the saddles' heights over their two ends within 0.008 eV of this program's on average (1.0% of their mean size), and 0.04 eV at worst."], "outcome": "The top is a saddle that was converged on DFT's forces, with a negative curvature along its mode. DFT relaxations from its two sides gave the structures before and after it. Those could stop at 0.05 eV/Å, so either may be a shelf and no true minimum.", "top_above_the_reactants_eV": {"covered": {"rev-vdW-DF2": 0.55, "r²SCAN+rVV10": 0.63, "optB88-vdW": 0.49, "RPBE": 0.38, "range": "0.25 eV, 49% of their mean size (0.14 eV without RPBE)"}}, "top_above_the_free_molecule_eV": {"covered": {"rev-vdW-DF2": -2.86, "r²SCAN+rVV10": -3.34, "optB88-vdW": -2.89, "RPBE": -0.68, "range": "2.66 eV, 109% of their mean size (0.48 eV without RPBE)", "signs": "agree"}}, "entrance": "PET-MAD pressed the molecule through the layer onto the slab and lifted it off in several ways, and DFT relaxed only the highest point of the lowest one or two, with the height of its centre held and springs that keep its bonds from stretching far, which can raise it. A point whose layer then moved by over 0.8 Å is passed over, so the easiest way in may be lower. It lay 2.0 Å from the slab, and at 1.63 eV against the free molecule in rev-vdW-DF2. It was still 1.7 Å above the layer there, so that energy probably comes from bending the molecule or rearranging the layer, which weren't told apart. It may be a real cost of getting ready to bind, or may be the search's. In rev-vdW-DF2 it takes 2.0 eV/Å to hold it there, so it's on a steep slope, and the top lies elsewhere.", "rates": {"about": "By transition-state theory, at kT/h over the highest in free energy of the top and the two sides, with no tunnelling, diffusion or count of equivalent paths. Where two fragments meet, a constant is per site, and is to be multiplied by both coverages. The adsorbate's atoms vibrate harmonically on a rigid slab, with imaginary modes and those under 50 cm⁻¹ raised to that, which understates the entropy of what is loosely bound. They leave out the layer's own vibrations and the entropy of its arrangements. The products apart have no energy here, so no rise to them is counted.", "°C": [200, 300, 400], "forward": {"rev-vdW-DF2_zero_point_change_to_the_top_eV": -0.01, "rev-vdW-DF2_prefactor_over_the_top_at_300_°C_per_s": "4.4e+12", "log10_rate_constant_per_s": {"rev-vdW-DF2": [6.9, 7.9, 8.6], "r²SCAN+rVV10": [6.1, 7.3, 8.1], "optB88-vdW": [7.5, 8.4, 9.1], "RPBE": [8.7, 9.4, 9.9], "range": [2.6, 2.1, 1.8], "range_without_RPBE": [1.4, 1.1, 1.0]}}, "from_the_gas": {"about": "Of an ideal gas that is trapped at every collision, and then either leaves or takes this step, on 15 sites a nm². It assumes a free way to where the path begins, which may be a ready hole in the layer, so the real chance may be orders of magnitude lower.", "collisions_per_site_and_s_at_10_Pa": [4800.0, 4300.0, 4000.0], "log10_chance_per_collision_if_the_way_in_is_free": {"rev-vdW-DF2": [0.0, 0.0, 0.0], "r²SCAN+rVV10": [0.0, 0.0, 0.0], "optB88-vdW": [0.0, 0.0, 0.0], "RPBE": [-0.2, -1.0, -1.7], "range": [0.2, 1.0, 1.7], "range_without_RPBE": [0.0, 0.0, 0.0]}}}, "in_rev-vdW-DF2": {"apart": {"MoO2Br2*": "Mo to 5 Mo; Br to 2 Mo (×2); O to 4 Mo; O to 2 Mo"}, "along_the_path": {"before": {"eV_against_the_top_on_the_structures_mesh": -0.55, "parting_Mo1–Br2_Å": 2.75, "bonded": "Mo to 5 Mo; Br to 2 Mo (×2); O to 4 Mo; O to 2 Mo"}, "top": {"eV_against_the_top_on_the_structures_mesh": 0.0, "parting_Mo1–Br2_Å": 3.92, "bonded": "Mo to 5 Mo; Br to 1 Mo; Br to 2 Mo; O to 4 Mo; O to 2 Mo"}, "after": {"eV_against_the_top_on_the_structures_mesh": -0.36, "parting_Mo1–Br2_Å": 4.8, "bonded": "Mo to 5 Mo; Br to 2 Mo (×2); O to 4 Mo; O to 2 Mo"}}, "at_the_top": {"bonds_to_the_slab_Å": {"Mo1–Mo(s)": [2.52, 2.54, 2.84, 3.06, 3.15], "Br2–Mo(s)": [2.48], "Br3–Mo(s)": [2.73, 2.89], "O4–Mo(s)": [2.12, 2.17, 2.18, 2.53], "O5–Mo(s)": [2.05, 2.08]}, "own_bonds_Å": {"Mo1–Br3": 2.51, "Mo1–O4": 2.16, "Mo1–O5": 1.98}, "bader_charge_e": -1.91, "bader_charges_e": {"Mo1": 0.94, "Br2": -0.39, "Br3": -0.38, "O4": -1.1, "O5": -0.98}, "work_function_eV": {"the_layer_alone": 5.36, "with_it": 5.9}, "wavenumbers_cm-1": "42i 68 91 91 126 152 170 185 248 263 366 402 419 444 564", "to_the_nearest_spectators_Å": ["O4–O(l) 2.79", "O4–O(l) 2.85", "O5–O(l) 2.88"], "structure_Å": "Mo1 0.00 0.00 0.71; Br2 -3.35 1.06 2.45; Br3 0.20 2.35 1.57; O4 1.47 -1.39 -0.03; O5 -0.66 -1.71 1.45; Mo(s) 0.40 -0.66 -1.71; Mo(s) -1.55 1.10 -1.69; Mo(s) 1.45 1.90 -0.82; Mo(s) 0.12 -3.09 0.11; Mo(s) -2.01 -1.32 -0.04; Mo(s) -3.76 0.65 0.04; Mo(s) -0.64 3.64 -0.88; Mo(s) 2.33 -2.54 -1.66; Mo(s) 3.42 0.00 -0.87; O(l) 1.31 -3.77 1.40; O(l) 3.58 -3.30 -0.20; O(l) -1.34 -4.37 0.58"}}, "notes": ["The clean face's top is no saddle."], "doubts": ["Some of these results are doubtful; see the notes after them."], "notes_on_the_results": {"doubts": ["In rev-vdW-DF2 1 of 5 starts of MoO2Br2* on the clean face didn't stay as they were. The lowest of those became MoO2Br* + Br*, 0.12 eV below the given state, which may be short-lived.", "On PET-MAD 83 of 112 starts of MoO2Br2* on the clean face broke up, so it may split as it lands. Its state is only the lowest that stayed whole."]}, "run_times": ["a search for a fragment's layers with the learned potential PET-MAD (92 atoms): 1,956 s on 16 vCPUs (AMD EPYC).", "anneals by molecular dynamics, and relaxations with a learned potential, and not DFT (78 atoms): 146 s on one shared H100.", "relaxations with a learned potential, and not DFT (78 atoms): 1 s on one shared H100.", "rev-vdW-DF2 relaxation of a slab in our DFT code, 5 runs (78 atoms): 87 to 190 s each on 16 vCPUs (AMD EPYC).", "rev-vdW-DF2 single point on a slab in our DFT code, with a search for lower electronic states, 3 runs (78 to 83 atoms): 26 to 427 s each on 16 vCPUs (AMD EPYC).", "a search for a fragment's poses with the learned potential PET-MAD (71 atoms): 907 s on 16 vCPUs (Intel Xeon).", "a search for a step's saddles with the learned potential PET-MAD, 2 runs (71 to 83 atoms): 299 to 682 s each on 16 vCPUs (AMD EPYC).", "a search for a fragment's poses among spectators with the learned potential PET-MAD (83 atoms): 671 s on 16 vCPUs (AMD EPYC).", "rev-vdW-DF2 search for a saddle and its ends in our DFT code, with the learned potential PET-MAD choosing the steps (83 atoms): 520 s on 16 vCPUs (AMD EPYC).", "r²SCAN+rVV10 single point on a slab in our DFT code, with a search for lower electronic states, 2 runs (78 to 83 atoms): 300 to 819 s each on 16 vCPUs (AMD EPYC, Intel Xeon).", "optB88-vdW single point on a slab in our DFT code, with a search for lower electronic states, 2 runs (78 to 83 atoms): 74 to 101 s each on 16 vCPUs (AMD EPYC).", "RPBE single point on a slab in our DFT code, with a search for lower electronic states, 2 runs (78 to 83 atoms): 58 to 109 s each on 16 vCPUs (AMD EPYC, Intel Xeon).", "rev-vdW-DF2 force constants of an adsorbate by finite differences in our DFT code (83 atoms): 624 s on 16 vCPUs (AMD EPYC)."]}